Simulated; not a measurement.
{"formula": "Cu2HgSiS4", "space_group": "Pmn2_1", "property": "point defect", "of": {"defect": "Si on Cu's site"}, "method": {"name": "r²SCAN supercell at one k-point, searched from several starting structures in PBEsol, corrected for its size, and set against HSE06's band edges", "program": "VASP 6.6.1, with our DFT code for the band edges and the permittivity, and pydefect 0.10.1 for the correction", "known_error": "This sort of defect wasn't checked systematically, but donors' levels deeper than 0.1 eV were 0.4 eV from measured ones on average, and anion vacancies' 0.6 eV; formation energies were 0.5 eV off for Schottky and Frenkel pairs, nearly all in halides, and a like calculation of neutral oxygen vacancies was 0.8 eV off."}, "notes": ["Charges from +3 to +1 were calculated, in a supercell of 64 atoms whose images lie 11.8 Å apart. There, at one mean-value k-point, away from Γ, VASP relaxed ten defect structures with PBEsol, and then, with r²SCAN, the best at each charge that the defect held. A relaxation stops, often at its first step in the second functional, once it is predicted to gain under 4 meV more in the first or 8 meV in the second, and that gain is counted. One that runs out of steps may have up to 50 meV left. The size correction (after Kumagai and Oba) uses a static permittivity of 10.2 to 15.0 by axis.", "The remaining notes are on the crystal's structure and ground state.", "r²SCAN puts Cu's and Ag's filled d levels too high, so such a compound's gap is typically 0.6 to 1.1 eV too narrow, and can close."], "caution": "Some of these results are doubtful; see the notes after them.", "values": {"host_band_gap_eV": 1.64, "stable_charges": [3, 1], "further_charges_may_be_stable": true, "transition_levels": [{"charges": "+3/+1", "above_valence_band_eV": 0.56, "below_conduction_band_eV": 1.08}], "formation_energy_with_fermi_level_at_valence_band_top_eV": {"+3": 0.73, "+2": 1.87, "+1": 1.85}, "formation_energy_with_fermi_level_in_mid_gap_eV": 2.66, "growth_for_these_energies": {"favours_the_defect": "most", "chemical_potentials_from_elements_at_0_K_eV": {"Si": -1.27, "Cu": -0.34}, "in_equilibrium_with": ["elemental Hg", "solid SiS₂ from the Materials Project", "solid Cu₃SiS₄ from Alexandria"]}, "opposite_growth": {"chemical_potentials_from_elements_at_0_K_eV": {"Si": -1.36, "Cu": -0.34}, "in_equilibrium_with": ["solid HgS from the Materials Project", "solid Cu₃SiS₄ from Alexandria"], "adds_to_formation_energy_eV": 0.09}}, "structure": {"cell": {"a": 7.609, "b": 6.447, "c": 6.266}, "sites": [["Cu", "4b", 0.2489, 0.1734, 0], ["Hg", "2a", 0, 0.3478, 0.4948], ["Si", "2a", 0, 0.6813, 0.0055], ["S", "2a", 0, 0.3576, 0.0893], ["S", "2a", 0, 0.7116, 0.6647], ["S", "4b", 0.2228, 0.8407, 0.1362]], "relaxed_in": "r²SCAN", "starting_structure": "a calculated one from the Materials Project"}, "ground_state": {"method": "r²SCAN", "program": "our DFT code", "energy_above_hull_meV_per_atom": 0, "magnetic_order": "none"}, "notes_on_the_results": {"notes": ["Aligned by the mean electrostatic potential, HSE06's valence-band top lies 0.72 eV below r²SCAN's, and its conduction-band bottom 0.17 eV above r²SCAN's, whose gap is 0.75 eV with the supercell's settings. These values leave out spin–orbit coupling, which hardly changes the ground state's gap. Unless it is said below, a deep level stays put while those edges move, so its depth changes by that edge's shift.", "The level (+3/+1) takes more than one electron at once (negative U), and there the charge +2 lies 0.59 eV higher.", "At a charge of +3, it has 4 S at 2.17 to 2.20 Å, where Cu had 4 S at 2.30 Å. At a charge of +1, it has 3 S at 2.18 to 2.25 Å and 1 Hg at 2.45 Å, where Cu had 4 S at 2.30 Å, and lies 1.2 Å off the site, and one S atom has moved 0.7 Å off its site.", "No run was made at a negative charge, since the search stops where PBEsol shows no level of the defect's own for more electrons, so such a state isn't ruled out.", "No charge more negative than +1 was calculated. The defect may rearrange again to take more carriers, so which of those are stable isn't known.", "These numbers aren't settled, and are only for information. With the Fermi level at the valence-band top, the formation energy came out at 3.46 eV at a charge of 0. Counted from the valence-band top, the runs put the level (+1/0) at 1.62 eV.", "The level (+3/+1) lies inside r²SCAN's own valence band, and would leave the gap if it moved with that edge to HSE06's. Only the nearest neighbours are listed, so longer bonds may be left out."]}, "run_times": {"this_property": ["Our DFT code, r²SCAN single point (16 atoms, 36 k-points): 13 s on 4 vCPUs (AMD EPYC).", "Our DFT code, HSE06 single point with band energies (16 atoms, 54 k-points, bands at 2 k-points): 2.4 min on 16 vCPUs (AMD EPYC).", "Our DFT code, r²SCAN single point with band energies (16 atoms, 64 k-points, bands at 4 k-points): 13 s on 4 vCPUs (AMD EPYC).", "Our DFT code, r²SCAN DFPT Γ-point phonons, permittivity and Born charges with their ground state (16 atoms, 120 k-points, 504-point k-mesh for the density and further k-points of its own for the field's response): 3.1 min on 16 vCPUs (AMD EPYC).", "pydefect, finite-size charge corrections, 13 runs: 2 to 3 s each on 4 vCPUs (Intel Xeon), summing to 27 s.", "Its runs, timed or not, include those on the perfect crystal, and any on an element, but not those behind its hull of competing phases."]}}